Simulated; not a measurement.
{"formula": "LaInAl3", "space_group": "Imma", "property": "orbital make-up of the electronic states", "method": {"name": "r²SCAN, with Löwdin's projections of the states", "program": "our DFT code", "known_error": "In our tests on 61 crystals, our DFT code and VASP agreed within 0.05 eV on a centre and 1 point on a share nine times in ten, but another choice of orbitals often changes a share by 10 to 60% of itself, and typically moves a centre by 0.1 eV, or by 0.3 for an early metal's d and 0.7 for a metal's p."}, "notes": ["Our DFT code projects the states on free atoms' orbitals, made orthogonal by Löwdin's method, and our own script averages over energy, so counts and shares are approximate.", "A shell's centre is the mean energy of the middle 80% of its filled states, over all its element's atoms, and its marks are the means around their 10% and 90% points. Its count includes its share of the bonds, so a formally empty shell has one too.", "Energies are from the Fermi level, and states are counted down to −12 eV, or −17 for La 5d, In 5s, In 5p and Al 3p. A shell may have gaps between its marks, so its centre is a mean and needn't be a level. Weight in a distant band can pull a mark far out, and the centre too.", "Densities of states are of both spins, and are converged to about 5%, except beside narrow peaks and in dips. Those at the Fermi level are averaged over about 0.1 eV, so beside a steep edge they take in its tail.", "The rest of the states lies in shells that aren't named, such as most elements' outer s, or in no orbital, as between the atoms. Most metals' empty p shells aren't projected on, so their neighbours' counts and shares take in part of that weight.", "The d shell of La is wide enough to take in part of the neighbours' states, so its weight in the filled states and at the Fermi level can be too high.", "The f shell of La is empty in the free atom, so its count is mixed in from other states, and its weight in the filled states and at the Fermi level depends much on the projection.", "These states are calculated without spin–orbit coupling, which would split In 5p."], "structure": {"cell": {"a": 4.611, "b": 6.795, "c": 14.184}, "sites": [["La", "4e", 0, 0.25, 0.3789], ["In", "4a", 0, 0, 0], ["Al", "4e", 0, 0.25, 0.6209], ["Al", "8h", 0, 0.0543, 0.7989]], "relaxed_in": "r²SCAN", "starting_structure": "a calculated one, made by putting other elements into a structure from the Materials Project or the Crystallography Open Database and relaxing it with the learned potential PET-OMat"}, "values": {"filled_shells": {"La 5d": {"electrons_per_atom": 2.5, "centre_eV": -2.2, "lower_mark_eV": -5.6, "upper_mark_eV": -0.6}, "La 4f": {"electrons_per_atom": 0.1, "centre_eV": -1.4, "lower_mark_eV": -4.1, "upper_mark_eV": -0.1}, "In 5s": {"electrons_per_atom": 1.1, "centre_eV": -5.43, "lower_mark_eV": -7.9, "upper_mark_eV": -2.1}, "In 5p": {"electrons_per_atom": 1.8, "centre_eV": -2.82, "lower_mark_eV": -6.7, "upper_mark_eV": -0.8}, "Al 3p": {"electrons_per_atom": 2.0, "centre_eV": -3.37, "lower_mark_eV": -7.6, "upper_mark_eV": -0.9}}, "states_at_the_fermi_level_per_eV_per_atom": 0.35, "mean_states_per_eV_per_atom_in_ranges_from_the_fermi_level": {"−1.5 to 0 eV": 0.44, "−0.3 to 0 eV": 0.32, "0 to 0.3 eV": 0.4, "0 to 1.5 eV": 0.53}, "shares_at_the_fermi_level_percent": {"Al 3p": 34, "La 5d": 22, "In 5p": 16, "La 4f": 7, "In 5s": 3, "the rest": 18}, "states_at_the_fermi_level_per_eV_per_atom_of_its_element": {"La 5d": 0.39, "La 4f": 0.12, "In 5s": 0.057, "In 5p": 0.28, "Al 3p": 0.2}}, "ground_state": {"method": "r²SCAN", "program": "our DFT code", "energy_above_hull_meV_per_atom": 16, "magnetic_order": "none"}, "notes_on_the_results": {"notes": ["Within 1.5 eV of the Fermi level the density of states, per eV and atom and averaged over about 0.1 eV, is highest (0.89) at the lower end of that range. Within 1.5 eV of the Fermi level it is lowest (0.23) at −0.50 eV."]}, "run_times": {"this_property": ["Our DFT code, r²SCAN single point with density of states (10 atoms, 8×8×8 k-mesh, 15×15×15 k-mesh for the density of states): 35 s on 16 vCPUs (AMD EPYC)."]}}